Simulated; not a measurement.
{"formula": "K2AgCaCl5", "space_group": "Cmc2_1", "property": "band gap under pressure", "method": {"name": "r²SCAN+rVV10, from cells of slightly less and more volume with the shape and atoms relaxed, at 0 K", "program": "dft", "known_error": "In our tests of r²SCAN on nine mostly stiff crystals without moments, the gap's dE/d ln V was on average 1.0 eV from the measured one and its dE/dP 7 meV per GPa, though a soft crystal's error per GPa can be many times that."}, "notes": ["The remaining notes are on the crystal's structure and ground state.", "r²SCAN+rVV10 puts Cu's and Ag's filled d levels too high, so such a compound's gap is typically 1 to 2 eV too narrow, and can close."], "caution": "Some of these results are doubtful; see the notes after them.", "structure": {"cell": {"a": 4.129, "b": 17.732, "c": 12.926}, "sites": [["K", "4a", 0, 0.1075, 0], ["K", "4a", 0, 0.1294, 0.3807], ["Ag", "4a", 0, 0.4803, 0.2265], ["Ca", "4a", 0, 0.2079, 0.6746], ["Cl", "4a", 0, 0.0588, 0.6258], ["Cl", "4a", 0, 0.283, 0.0327], ["Cl", "4a", 0, 0.3053, 0.315], ["Cl", "4a", 0, 0.3604, 0.6863], ["Cl", "4a", 0, 0.4963, 0.915]], "relaxed_in": "r²SCAN+rVV10", "starting_structure": "a calculated one from the Alexandria database"}, "values": {"gap_slope_with_pressure_meV_per_GPa": 27.0, "gap_slope_with_log_volume_eV": -0.66, "least_direct_gap_slope_with_log_volume_eV": -0.66, "hydrostatic_bulk_modulus_GPa": 24.5}, "ground_state": {"method": "r²SCAN+rVV10", "program": "dft", "energy_above_hull_meV_per_atom": 11, "band_gap_eV": 3.6, "magnetic_order": "none"}, "notes_on_the_results": {"notes": ["With 2% less and more volume (steps of 0.02 in ln V), and the shape and atoms relaxed, the pressure changes by +0.52 and −0.46 GPa, which is a bulk modulus of 24.5 GPa. Each 1% of volume changes a by 0.24%, b by 0.24% and c by 0.52%.", "The r²SCAN+rVV10 gap changes by +13 meV when squeezed and by −14 meV when stretched, so dE/d ln V is −0.66 eV and dE/dP is 27.0 meV per GPa.", "The gap stays direct, so the least direct gap has nearly the same slope.", "A slope of under 1 eV in the volume is within the method's error, so even its sign is unsure.", "The remaining notes are on the crystal's structure and ground state.", "The crystal's relaxation moved far from the starting structure."]}, "run_times": {"this_property": ["r²SCAN+rVV10 relaxation in a fixed cell, 6 runs (18 atoms, 120 k-points): from 15 s (1 step) to 64 s (5 steps) on 16 vCPUs, summing to 3.5 min.", "r²SCAN+rVV10 single point with band energies, 3 runs (18 atoms, bands at 54 k-points): from 20 s to 29 s (both of those: 24 k-points) on 16 vCPUs (Intel Xeon), summing to 70 s.", "Together these used 75 vCPU-minutes."]}}